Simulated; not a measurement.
{"formula": "C17H11Cl2N3Zn", "space_group": "P-1", "property": "band gap", "method": {"name": "HSE06, without phonons or spin–orbit coupling, but for the values that name the coupling", "program": "dft", "known_error": ""}, "notes": ["HSE06's band edges were sought on its k-mesh, at points where the ground state's bands lie at or near their edges, and where its own levels pointed to a narrower gap. So a place that symmetry doesn't fix is usually taken from those bands, and is only rough.", "Coordinates of k are in the reciprocal axes of the conventional cell."], "values": {"band_gap_eV": 2.29, "gap_type": "indirect, but nearly direct", "valence_top_at": "zone-boundary point k = (0.5, 0.5, 0.5)", "conduction_bottom_at": "near k = (0.23, 0.42, 0.45)", "least_direct_gap_eV": 2.3, "least_direct_gap_at": "zone-boundary point k = (0.5, 0.5, 0.5)", "band_gap_with_spin_orbit_eV": 2.29}, "structure": {"cell": {"a": 7.911, "b": 8.242, "c": 12.808, "alpha": 74, "beta": 80.71, "gamma": 67.87}, "sites": [["Zn", "2i", 0.0844, 0.0204, 0.1628], ["C", "2i", 0.0513, 0.6585, 0.7596], ["C", "2i", 0.0738, 0.376, 0.1455], ["C", "2i", 0.1114, 0.5346, 0.1129], ["C", "2i", 0.1165, 0.0586, 0.5881], ["C", "2i", 0.1364, 0.8784, 0.6295], ["C", "2i", 0.1767, 0.5199, 0.7109], ["C", "2i", 0.2105, 0.2862, 0.4479], ["C", "2i", 0.2188, 0.106, 0.4937], ["C", "2i", 0.2421, 0.5509, 0.0281], ["C", "2i", 0.2614, 0.7473, 0.5733], ["C", "2i", 0.282, 0.5636, 0.6197], ["C", "2i", 0.2868, 0.2537, 0.0153], ["C", "2i", 0.3142, 0.327, 0.3555], ["C", "2i", 0.3325, 0.408, 0.9791], ["C", "2i", 0.3397, 0.9651, 0.4419], ["C", "2i", 0.431, 0.1892, 0.3035], ["C", "2i", 0.4441, 0.0136, 0.3452], ["N", "2i", 0.0369, 0.8291, 0.7216], ["N", "2i", 0.1594, 0.239, 0.0956], ["N", "2i", 0.3592, 0.7909, 0.4819], ["H", "2i", 0.022, 0.1599, 0.6294], ["H", "2i", 0.0424, 0.6442, 0.1528], ["H", "2i", 0.1227, 0.3898, 0.4893], ["H", "2i", 0.191, 0.3805, 0.7476], ["H", "2i", 0.271, 0.6751, 0.0015], ["H", "2i", 0.3092, 0.4647, 0.3215], ["H", "2i", 0.3511, 0.14, 0.978], ["H", "2i", 0.3832, 0.4606, 0.582], ["H", "2i", 0.4364, 0.4127, 0.9133], ["H", "2i", 0.4666, 0.0919, 0.694], ["H", "2i", 0.513, 0.2228, 0.23], ["Cl", "2i", 0.1637, 0.011, 0.879], ["Cl", "2i", 0.3232, 0.7737, 0.2052]], "relaxed_in": "r²SCAN+rVV10", "starting_structure": "a measured one from the Crystallography Open Database"}, "ground_state": {"method": "r²SCAN+rVV10", "program": "dft", "energy_above_hull_meV_per_atom": 208, "band_gap_eV": 1.72, "magnetic_order": "none"}, "notes_on_the_results": {"notes": ["At their nearest, the two edges' k-points lie 0.21 Å⁻¹ apart.", "Spin–orbit coupling doesn't change the gap in r²SCAN on this structure, and so is taken not to change HSE06's."]}, "run_times": {"this_property": ["HSE06 single point with band energies (68 atoms, 12 k-points, bands at 7 k-points): 48 s on 32 vCPUs (Intel Xeon).", "r²SCAN single point, 2 runs (68 atoms): 24 s (18 k-points) and 35 s (60 k-points) on 16 vCPUs (Intel Xeon).", "r²SCAN single point with band energies, 3 runs (68 atoms, 18 k-points): from 37 s (bands at 15 k-points) to 58 s (bands at 96 k-points) on 16 vCPUs (Intel Xeon), summing to 2.3 min.", "r²SCAN+SOC single point with band energies (68 atoms, 18 k-points, with a search for the band edges over many further k-points): 47 s on 16 vCPUs (Intel Xeon).", "Together these used 90 vCPU-minutes.", "Of these, the runs added for a study of the band edges with spin–orbit coupling (methods run: r²SCAN, r²SCAN+SOC) used 65 vCPU-minutes.", "A calculation may also rest on runs that weren't added for it."]}}